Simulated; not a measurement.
{"formula": "AuInTe2", "space_group": "I-42m", "property": "Seebeck coefficient against doping and temperature", "of": {"carriers": "electrons"}, "method": {"name": "Boltzmann equation at a constant relaxation time, on HSE06's bands with spin–orbit coupling, as our own script fitted them to its levels and r²SCAN's", "program": "The DFT code and BoltzTraP2 26.3.1", "known_error": "In our only tests with gaps over 1 eV in r²SCAN, on three oxides and TiCoSb, whose gaps reach 2.2 eV, it fell short of all 14 measured coefficients, typically by a third."}, "notes": ["BoltzTraP2 interpolated the bands from 275 k-points that symmetry leaves distinct, and misses further points near the edges by about 2 meV.", "Each mass is that of one parabolic band with as many electrons and the same conductivity or Seebeck coefficient.", "The values without an axis are for grains of all orientations side by side.", "While one sign of carrier conducts, the coefficient depends on how the relaxation time changes with energy, and not on its length. The second set of values has scattering in proportion to the density of states, which in doped crystals missed measurements by more, nearly always falling short, and sometimes had the wrong sign.", "Doping only moves the Fermi level in the static crystal's bands, which is crude at 10²¹ per cm³. Phonon drag and polarons are left out, and whether the crystal can be so doped or so heated isn't calculated.", "The remaining notes are on the crystal's structure and ground state.", "The gap in r²SCAN+rVV10 is typically 20 to 30% too narrow, by our tests."], "caution": "Some of these results are doubtful; see the notes after them.", "structure": {"cell": {"a": 6.231, "c": 13.747}, "sites": [["Au", "4e", 0, 0, 0.1033], ["In", "4d", 0, 0.5, 0.25], ["Te", "8i", 0.2084, 0.2084, 0.3784]], "relaxed_in": "r²SCAN+rVV10", "starting_structure": "a calculated one from the Open Quantum Materials Database"}, "values": {"net_doping_per_cm3": [1e+18, 1e+19, 1e+20, 1e+21], "seebeck_coefficient_microvolt_per_K": {"300 K": [-337, -156, -81, -27], "600 K": [-463, -276, -146, -51], "900 K": [-555, -362, -198, -74]}, "seebeck_coefficient_with_scattering_by_density_of_states_microvolt_per_K": {"300 K": [-287, -105, -6, 14], "600 K": [-369, -177, -39, 13], "900 K": [-434, -240, -80, 5]}, "seebeck_coefficient_by_axis_microvolt_per_K": {"a": {"300 K": [-341, -159, -80, -29], "600 K": [-464, -277, -146, -58], "900 K": [-558, -364, -201, -82]}, "c": {"300 K": [-328, -150, -82, -20], "600 K": [-458, -273, -144, -35], "900 K": [-550, -357, -192, -54]}}, "conductivity_over_relaxation_time_1e18_per_ohm_m_s": {"300 K": [0.088, 0.87, 7.3, 51], "600 K": [0.081, 0.79, 7.0, 47], "900 K": [0.071, 0.7, 6.4, 43]}, "conductivity_over_relaxation_time_by_axis_1e18_per_ohm_m_s": {"a": {"300 K": [0.088, 0.9, 7.5, 54], "600 K": [0.083, 0.82, 7.3, 51], "900 K": [0.074, 0.73, 6.7, 47]}, "c": {"300 K": [0.086, 0.82, 6.8, 45], "600 K": [0.075, 0.73, 6.4, 40], "900 K": [0.065, 0.64, 5.8, 35]}}, "undoped_seebeck_coefficient_microvolt_per_K": {"900 K": -455}, "undoped_seebeck_coefficient_with_scattering_by_density_of_states_microvolt_per_K": {"900 K": -911}, "undoped_seebeck_coefficient_by_axis_microvolt_per_K": {"a": {"900 K": -400}, "c": {"900 K": -595}}, "undoped_conductivity_over_relaxation_time_1e18_per_ohm_m_s": {"900 K": 0.00019}, "undoped_conductivity_over_relaxation_time_by_axis_1e18_per_ohm_m_s": {"a": {"900 K": 0.0002}, "c": {"900 K": 0.00016}}, "undoped_carriers_of_each_sign_per_cm3": {"900 K": 1900000000000000.0}, "fermi_level_above_the_conduction_band_bottom_eV": {"300 K": [-0.04, 0.04, 0.2, 0.49], "600 K": [-0.14, -0.01, 0.17, 0.47], "900 K": [-0.27, -0.09, 0.12, 0.44]}, "conductivity_mass_in_electron_masses": {"300 K": [0.32, 0.32, 0.39, 0.55], "600 K": [0.35, 0.36, 0.4, 0.59], "900 K": [0.4, 0.4, 0.44, 0.66]}, "seebeck_mass_in_electron_masses": {"300 K": [0.29, 0.3, 0.61, 0.88], "600 K": [0.39, 0.42, 0.63, 0.87], "900 K": [0.54, 0.56, 0.68, 0.86]}, "highest_power_factor_over_relaxation_time_1e10_W_per_m_K2_s": {"300 K": 5.5, "600 K": 18, "900 K": 32}, "doping_at_that_power_factor_per_cm3": {"300 K": 2e+20, "600 K": 3e+20, "900 K": 3e+20}, "seebeck_coefficient_at_that_power_factor_microvolt_per_K": {"300 K": -63, "600 K": -99, "900 K": -128}, "with_a_coefficient_of_at_least_100_microvolt_per_K": {"highest_power_factor_over_relaxation_time_1e10_W_per_m_K2_s": {"300 K": 2.5, "600 K": 18}, "doping_at_that_power_factor_per_cm3": {"300 K": 3e+19, "600 K": 3e+20}, "seebeck_coefficient_at_that_power_factor_microvolt_per_K": {"300 K": -101, "600 K": -101}}, "gap_of_these_bands_eV": 1.73}, "ground_state": {"method": "r²SCAN+rVV10", "program": "dft", "energy_above_hull_meV_per_atom": 8, "magnetic_order": "none"}, "notes_on_the_results": {"notes": ["The bands are r²SCAN's, corrected by a fit to HSE06's own levels at 35 k-points. Near the edges the fit misses a point that is left out of it by about 6 meV, on average.", "The bands have a gap of 1.73 eV, against a gap of 1.35 eV in r²SCAN with spin–orbit coupling.", "Within 0.3 eV of their bottom, the conduction bands have minima at Γ (one valley) and at a point near k = (0.49, 0.47, 0.01) (2 valleys, in one spin–orbit branch, 0.16 eV higher). Here k is in the reciprocal axes of the conventional cell. Valleys with a barrier of under 15 meV between them count as one. Where the coupling parts the spins, a valley that is named for a point may lie beside it.", "The undoped values hang on the gap, and the coefficient above all on the assumption that electrons and holes have the same relaxation time. At 900 K they hold only for a perfect crystal, since a real one's defects can outnumber so few carriers. At 900 K the coefficient can be tens of μV/K off, since the sums count no state over 18 kT from the Fermi level. At 300 and 600 K the gap is too wide for the sums to give them.", "The highest power factor is sought among the dopings of 10¹⁷ to 10²¹ per cm³ that give the coefficient the carriers' own sign, and leave the Fermi level within 0.5 eV of the gap. At 300 and 600 K its coefficient is under 100 μV/K in size, so the carriers' own conduction of heat would leave a poor thermoelectric."]}, "run_times": {"this_property": ["r²SCAN single point, 2 runs (8 atoms): 8 s (32 k-points) and 14 s (147 k-points) on 4 vCPUs (AMD EPYC).", "r²SCAN single point with band energies, 2 runs (8 atoms, 32 k-points): 12 s (bands at 10 k-points) and 18 s (bands at 40 k-points) on 4 vCPUs (AMD EPYC).", "r²SCAN+SOC single point with band energies, 6 runs (8 atoms, 32 k-points): from 14 s (bands at 60 k-points) to 26 s (bands at 110 k-points) on 16 vCPUs, summing to 1.9 min.", "r²SCAN+SOC single point with band energies, 3 runs (8 atoms, 32 k-points): from 26 s (bands at 3 k-points) to 52 s (bands at 5 k-points) on 4 vCPUs (Intel Xeon), summing to 1.9 min.", "Gaussian-process model of a hybrid's correction to the bands, 3 runs: 2 to 3 s each on 4 vCPUs (AMD EPYC), summing to 7 s.", "HSE06+SOC single point with band energies, 2 runs (8 atoms, 16 k-points, light settings): 3.3 min (bands at 12 k-points) and 7.1 min (bands at 18 k-points) on 16 vCPUs (Intel Xeon).", "BoltzTraP2, band interpolation and Boltzmann transport (8 atoms, 18 bands, 275 irreducible k-points): 14 s on 4 vCPUs (AMD EPYC).", "BoltzTraP2, band interpolation and search for valleys (8 atoms, 18 bands, 275 irreducible k-points): 8 s on 4 vCPUs (AMD EPYC).", "Together these used 3.5 vCPU-hours."]}}